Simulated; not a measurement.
{"formula": "Cs3Ba2PuO6", "space_group": "C2/m", "property": "effective masses", "method": {"name": "r²SCAN without spin–orbit coupling or phonons, as the bare bands' conductivity masses, averaged over each edge's carriers at 300 K", "program": "The DFT code and BoltzTraP2 26.3.1"}, "notes": ["A carrier's mass is the harmonic mean over directions.", "The distance to the next band is the least at one k-point, among the states within 0.1 eV of the edge.", "The masses are averaged over magnetic domains.", "The moments are held in their order, which a real crystal may have lost at 300 K. Another order, even of nearly the same energy, can halve or double a heavy mass.", "Values are capped at 50 mₑ. A heavier mass is only rough, and the interpolation's noise can make it far too light.", "In reality an actinide's 5f bands are much changed by spin–orbit coupling and by correlation, which are left out, so the figures for any edge that is made of them are only a rough guide.", "The remaining notes are on the crystal's structure and ground state.", "A partly filled 5f shell has several states in r²SCAN, and a calculation can end in one that is up to 0.1 eV per atom above the lowest, with another gap and another ranking of the magnetic orders.", "r²SCAN puts the filled 5f levels of plutonium too high and the empty ones too low, so the real gap may be much wider than r²SCAN's, as it was by 1.5 to 2 eV in our tests of three dioxides.", "r²SCAN can choose the wrong magnetic order, or give one to a crystal that really has none."], "caution": "Some of these results are doubtful; see the notes after them.", "structure": {"cell": {"a": 6.656, "b": 11.516, "c": 7.138, "beta": 107.75}, "sites": [["Cs", "2a", 0, 0, 0], ["Cs", "4g", 0, 0.3339, 0], ["Ba", "4h", 0, 0.1665, 0.5], ["Pu", "2d", 0, 0.5, 0.5], ["O", "4i", 0.2847, 0, 0.6796], ["O", "8j", 0.1947, 0.3636, 0.6737]], "relaxed_in": "r²SCAN", "starting_structure": "a calculated one from the Alexandria database"}, "values": {"electron_mass_mₑ": "over 50", "electron_masses_by_direction_mₑ": {"along b": "over 50", "at 13° from the normal to the ab plane": "over 50", "at 13° from a": "over 50"}, "electron_density_of_states_mass_mₑ": 24, "effective_density_of_conduction_states_at_300_K_per_cm3": 3e+21, "distance_to_the_next_conduction_band_of_its_spin_eV": 0.39, "hole_mass_mₑ": 14, "hole_masses_by_direction_mₑ": {"along b": 8.1, "at 5° from [10−1]": 18, "at 9° from [101]": 28}, "hole_density_of_states_mass_mₑ": 15, "effective_density_of_valence_states_at_300_K_per_cm3": 1.4e+21, "distance_to_the_next_valence_band_of_its_spin_eV": 0.01}, "ground_state": {"method": "r²SCAN", "program": "dft", "energy_above_hull_meV_per_atom": 0, "magnetic_order": "antiferromagnetic"}, "notes_on_the_results": {"notes": ["Electrons: 610 mₑ along b, 1000 at 13° from the normal to the ab plane and 1300 at 13° from a, with a harmonic mean of 890. Their density-of-states mass, with all bands and valleys, is 24.4 mₑ. At the edge's own wavevector, the next band of its spin lies 0.40 eV higher. Among the states within 0.1 eV of the edge, that vertical distance falls to about 0.39 eV.", "HSE06 puts a band edge in another valley, so the masses may differ from these.", "The gap of these bands, 1.36 eV, is well under HSE06's, 3.08, so their edges may be other states than the real ones, or have other shapes.", "The magnetic cell is twice as large as the crystal's primitive cell. That folds the bands, so the next band can be the same one, brought from another wavevector.", "The remaining notes are on the crystal's structure and ground state.", "The ground state's moments on plutonium are the spins alone, without the orbital moments that spin–orbit coupling brings. The real moments on plutonium, and their order, may be quite different, or they may vanish."], "on_the_method": {"known_error": "We have no test on magnets or on bands as narrow as its electrons' and holes', whose masses depend strongly on the functional, and whose real carriers often hop as small polarons."}}, "run_times": {"this_property": ["r²SCAN single point with band energies, 5 runs (24 atoms, 90 k-points, spin-polarised): from 4.0 min (bands at 2 k-points) to 15 min (bands at 300 k-points) on 16 vCPUs, summing to 39 min.", "BoltzTraP2, band interpolation and Boltzmann transport (24 atoms, 10 bands, 325 irreducible k-points): 3 s on 4 vCPUs (Intel Xeon).", "Together these used 10 vCPU-hours."]}}